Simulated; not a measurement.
{"formula": "C12H7Cl3", "space_group": "Cc", "property": "refractive index and optical absorption", "method": {"name": "r²SCAN+rVV10 by independent particles, moved to HSE06's gap, without excitons, local fields, phonons or spin–orbit coupling", "program": "dft", "known_error": "In our tests on three crystals of molecules or rare-gas atoms the refractive index was 6 to 9% too high, partly because their relaxed cells are denser than the measured ones."}, "notes": ["Local fields, which are strong in a molecule or a molecular ion, would lower the index most along its bonds, and can halve the birefringence.", "The onsets rest on HSE06's gap, which is too narrow in such crystals, and leave out excitons, which lower a real edge and so take back much of that error, or reverse it. In our two tests, that gap lay 0.3 and 0.4 eV above the measured edge of absorption.", "Coordinates of k are in the reciprocal axes of the conventional cell.", "The remaining notes are on the crystal's structure and ground state.", "In a crystal of molecules, the gap in r²SCAN+rVV10 was typically 35 to 45% narrower than by G₀W₀ in our tests."], "structure": {"cell": {"a": 3.788, "b": 17.282, "c": 15.627, "beta": 94.41}, "sites": [["C", "4a", 0, 0.0005, 0], ["C", "4a", 0.047, 0.0589, 0.0607], ["C", "4a", 0.105, 0.0139, 0.9183], ["C", "4a", 0.1321, 0.2665, 0.1016], ["C", "4a", 0.1683, 0.3158, 0.1726], ["C", "4a", 0.1913, 0.1306, 0.0407], ["C", "4a", 0.2423, 0.189, 0.1097], ["C", "4a", 0.2569, 0.0836, 0.8968], ["C", "4a", 0.2959, 0.142, 0.9578], ["C", "4a", 0.3191, 0.29, 0.2512], ["C", "4a", 0.3975, 0.1649, 0.1894], ["C", "4a", 0.4377, 0.2144, 0.2592], ["H", "4a", 0.0602, 0.3061, 0.8199], ["H", "4a", 0.3448, 0.0915, 0.8331], ["H", "4a", 0.3441, 0.3295, 0.3051], ["H", "4a", 0.3819, 0.4459, 0.0158], ["H", "4a", 0.4182, 0.1961, 0.9413], ["H", "4a", 0.4878, 0.1055, 0.1961], ["H", "4a", 0.4648, 0.4513, 0.6247], ["Cl", "4a", 0.0184, 0.4103, 0.1653], ["Cl", "4a", 0.047, 0.0583, 0.3412], ["Cl", "4a", 0.4367, 0.1979, 0.5059]], "relaxed_in": "r²SCAN+rVV10", "starting_structure": "a measured one from the Crystallography Open Database"}, "values": {"refractive_index_at_long_wavelengths": 1.87, "electronic_permittivity": 3.49, "refractive_index_at_589_nm": 1.93, "refractive_index_at_589_nm_by_polarisation": {"at 4° from a": 1.65, "nearly perpendicular to the ab plane": 2.05, "along b": 2.06}, "birefringence_at_long_wavelengths": 0.355, "birefringence_at_589_nm": 0.407, "abbe_number": 19, "onset_of_direct_absorption_at_1_per_μm_eV": 4.36, "onset_above_band_gap_eV": 0.33, "onset_of_direct_absorption_at_10_per_μm_eV": 4.39, "direct_absorption_at_589_nm_per_μm": 0, "efficiency_of_an_ideal_solar_cell_0.5_μm_thick_by_direct_absorption_percent": 0.0}, "ground_state": {"method": "r²SCAN+rVV10", "program": "dft", "energy_above_hull_meV_per_atom": 190, "magnetic_order": "none"}, "notes_on_the_results": {"notes": ["Every transition is moved up by 0.71 eV, which makes the least direct gap 4.36 eV, as in HSE06. The band gap in HSE06 is 4.04 eV, and without phonons nothing is absorbed between the two.", "The transition across r²SCAN+rVV10's least direct gap, at the zone-boundary point k = (0, 1, 0), is allowed: its Kane energy 2|p|²/m is 2.06 eV, as a mean over polarisations. That is summed over the 2 transitions within about 0.03 eV of the lowest.", "Some polarisation reaches 1 per μm at 4.36 eV, and at 4.76 eV all of them do, a spread of 0.40 eV. The first polarisation lies along b and the last along a, 90° apart.", "Up to 11 eV, the mean ε₂, smoothed by 0.1 eV, has peaks of 5.0 at 4.7 eV, 5.5 at 5.5 eV, 4.5 at 6.1 eV and 1.0 at 8.0 eV."]}, "run_times": {"this_property": ["HSE06 single point with band energies (44 atoms, 12 k-points, bands at 4 k-points): 46 s on 16 vCPUs (Intel Xeon).", "r²SCAN+rVV10 single point with independent-particle optics (44 atoms, 45 k-points, 193 bands, k·p interpolation between the k-points): 57 s on 16 vCPUs (Intel Xeon).", "r²SCAN+rVV10 single point with independent-particle optics (44 atoms, 45 k-points, 1 k-point for the optics, 71 empty bands): 27 s on 16 vCPUs (Intel Xeon).", "Together these used 35 vCPU-minutes."]}}